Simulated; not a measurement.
{"formula": "C2H12Fe2N2O10P2", "space_group": "P2_1/c", "property": "band gap and magnetic moments under pressure", "method": {"name": "r²SCAN+U+rVV10 (U = 2.5 eV on Fe), from cells of slightly less and more volume with the shape and atoms relaxed, at 0 K", "program": "dft", "known_error": "In our tests of r²SCAN on nine mostly stiff crystals without moments, the gap's dE/d ln V was on average 1.0 eV from the measured one and its dE/dP 7 meV per GPa, though a soft crystal's error per GPa can be many times that, and those tests say nothing of a magnet's slopes."}, "notes": ["Its molecules, chains or layers are only weakly bound to one another, so the modulus, and any slope per GPa, is rough.", "The remaining notes are on the crystal's structure and ground state.", "In our tests on oxides, the gap in r²SCAN with a U missed measured ones by 0.5 eV on average, and was about as often too wide as too narrow.", "r²SCAN+U+rVV10 can choose the wrong magnetic order, or give one to a crystal that really has none."], "caution": "Some of these results are doubtful; see the notes after them.", "values": {"gap_slope_with_pressure_meV_per_GPa": 5.8, "gap_slope_with_log_volume_eV": -0.33, "least_direct_gap_slope_with_log_volume_eV": -0.4, "log_moment_slope_with_log_volume": 0.04, "hydrostatic_bulk_modulus_GPa": 57.0}, "structure": {"cell": {"a": 4.491, "b": 6.125, "c": 18.371, "beta": 94.3}, "sites": [["N", "4e", 0.0557, 0.2344, 0.4524], ["H", "4e", 0.0946, 0.6067, 0.0623], ["H", "4e", 0.1435, 0.2194, 0.9048], ["H", "4e", 0.2198, 0.659, 0.4681], ["H", "4e", 0.221, 0.1751, 0.4897], ["H", "4e", 0.2735, 0.5237, 0.5545], ["H", "4e", 0.3688, 0.614, 0.6897], ["Fe", "4e", 0.0039, 0.6411, 0.2542], ["C", "4e", 0.108, 0.5886, 0.5135], ["P", "4e", 0.4919, 0.1, 0.6539], ["O", "4e", 0.1542, 0.6136, 0.6933], ["O", "4e", 0.2361, 0.1055, 0.7083], ["O", "4e", 0.3211, 0.105, 0.3257], ["O", "4e", 0.3254, 0.6888, 0.3333], ["O", "4e", 0.3588, 0.0832, 0.576]], "relaxed_in": "r²SCAN+U+rVV10 (U = 2.5 eV on Fe)", "starting_structure": "a measured one from the Crystallography Open Database"}, "ground_state": {"method": "r²SCAN+U+rVV10", "program": "dft", "energy_above_hull_meV_per_atom": 60, "band_gap_eV": 2.74, "magnetic_order": "antiferromagnetic"}, "notes_on_the_results": {"notes": ["With 2% less and more volume (steps of 0.02 in ln V), and the shape and atoms relaxed, in the same magnetic order, the pressure changes by +1.21 and −1.07 GPa, which is a bulk modulus of 57.0 GPa. Each 1% of volume changes a by 0.36%, b by 0.31% and c by 0.36%, and the angles too.", "The r²SCAN+U+rVV10 gap changes by +6 meV when squeezed and by −7 meV when stretched, so dE/d ln V is −0.33 eV and dE/dP is 5.8 meV per GPa.", "The least direct gap changes by +7 meV when squeezed and by −9 meV when stretched, so its dE/d ln V is −0.40 eV and its dE/dP is 7.0 meV per GPa.", "The integral of the spin density's size, which is 0.31 μB per atom, changes by −0.09% when squeezed and by +0.08% when stretched, so d ln m/d ln V is 0.04.", "A slope of under 1 eV in the volume is within the method's error, so even its sign is unsure."]}, "run_times": {"this_property": ["r²SCAN+U+rVV10 relaxation in a fixed cell, 9 runs (60 atoms, 72 k-points, spin-polarised): from 64 s (1 step) to 3.1 min (7 steps) on 16 vCPUs (AMD EPYC), summing to 19 min.", "r²SCAN+U+rVV10 single point with band energies, 3 runs (60 atoms, 72 k-points, bands at 45 k-points, spin-polarised): 59 to 62 s each on 16 vCPUs (AMD EPYC), summing to 3.0 min.", "Together these used 5.9 vCPU-hours."]}}